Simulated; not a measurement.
{"formula": "Tl2MgV3F12", "space_group": "C2/m", "property": "magnetic ground state among collinear orders", "method": {"name": "r²SCAN+U (U = 1 eV on V)", "program": "dft", "known_error": "On oxides and halides with a U in our tests, it told rightly whether a magnet has a net moment or is an antiferromagnet in 158 of 184, missed measured ordered moments by 0.3 μB on average, and gave an order to 10 of 11 that really have none. Its competing phases and elements may have used any of our builds. Put on one zero, their energies agreed within 0.13 meV per atom in nine of ten, but about one magnetic run in fifty ended in another state."}, "notes": ["The moments are spins alone, and a site's is that within a sphere whose radius is about 0.4 of its atom's shortest bond.", "A label such as V2 counts that element's sites, in the structure's order.", "The values with spin–orbit coupling rest on a further run, with no atom moved and the spins started along c. All the others leave it out.", "The polarisation is averaged over about 0.1 eV.", "With a U, an order of the d orbitals can distort a crystal far more than it really does."], "caution": "Some of these results are doubtful; see the notes after them.", "structure": {"cell": {"a": 12.702, "b": 7.321, "c": 7.361, "beta": 124.69}, "sites": [["Tl", "4i", 0.3459, 0, 0.6733], ["Mg", "2a", 0, 0, 0], ["V", "2c", 0, 0, 0.5], ["V", "4e", 0.25, 0.25, 0], ["F", "4i", 0.061, 0, 0.3155], ["F", "4i", 0.3201, 0, 0.0629], ["F", "8j", 0.1256, 0.1946, 0.0754], ["F", "8j", 0.1285, 0.1866, 0.6774]], "relaxed_in": "r²SCAN+U (U = 1 eV on V)", "starting_structure": "a calculated one from the Alexandria database"}, "values": {"magnetic_order": "ferromagnetic", "kind_of_order_is_decided_in_this_method": false, "net_moment_μB_per_formula_unit": 7.0, "magnetisation_T": 0.29, "site_moments_μB": {"V2": 1.89, "V1": 1.54}, "spin_polarisation_at_fermi_level_percent": 100, "whole_band_gap_of_the_insulating_spin_eV": 5.91, "with_spin_orbit": {"sizes_of_spin_moments_μB": {"V": {"from": 1.54, "to": 1.89}}, "net_spin_moment_μB_per_formula_unit": 7.0}, "without_it_on_the_same_k_points": {"sizes_of_spin_moments_μB": {"V": {"from": 1.54, "to": 1.89}}, "net_spin_moment_μB_per_formula_unit": 7.0}, "list_of_orders": [{"order": "parallel spins", "energy_meV_per_magnetic_atom": 0}, {"order": "spins opposed in none of the V–V pairs at 3.70 Å, all at 6.32 Å and none at 6.41 Å", "energy_meV_per_magnetic_atom": 0.8}, {"order": "spins opposed in 1/3 of the V–V pairs at 3.70 Å, 1/3 at 6.32 Å and 2/3 at 6.41 Å", "energy_meV_per_magnetic_atom": 5.8}, {"order": "spins opposed in 2/3 of the V–V pairs at 3.70 Å, 1/3 at 6.32 Å and 2/3 at 6.41 Å", "energy_meV_per_magnetic_atom": 10.2}]}, "ground_state": {"method": "r²SCAN+U", "program": "dft", "energy_above_hull_meV_per_atom": 10}, "notes_on_the_results": {"notes": ["By their coarse meshes of k-points, the list's energies can be several meV off.", "The crystal's relaxation began in space group R-3m with 18 atoms in the primitive cell, and didn't keep that symmetry.", "The magnetic order is undecided, since the lowest states are too close to rank with confidence. One of them has a net moment of 3.0 μB per formula unit, and the values are for another.", "This is the lowest state found from eight collinear starts. The list's distances and energies, per V, are from rougher runs with fewer k-points, on the structure to which parallel spins first relaxed. With the two compared states relaxed and with the full k-points, the best other state (spins opposed in 2/3 of the pairs at 3.70 Å, 2/3 at 6.32 Å and 2/3 at 6.41 Å) lies 3.3 meV per V higher. The list leaves out further states, from +10.6 up.", "Parallel spins gain 14.7 meV per V by a distortion that changes the crystal's symmetry, to which an opposed order led, and the comparison allows for that.", "The electrons with a U may settle in several states, and this is the lowest that a search found in this cell. The orbitals with a U have less symmetry than the starting structure, and the atoms were free to follow.", "The ground state's Fermi level lies about 0.3 eV above a gap of about 0.4 eV, with 1 electron between them for every 18 atoms, and about 0.3 eV below a gap of about 1.1 eV, with 2 holes between them for every 18 atoms. It is a half-metal, with its gap in the minority spin.", "The crystal comes out as a metal with its U, which suits insulators: a U favours moments, and an order of charges or orbitals that would open a gap can be missed."]}}